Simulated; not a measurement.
{"formula": "Sc2CoGa", "space_group": "Fm-3m", "property": "magnetic ground state among collinear orders", "method": {"name": "r²SCAN", "program": "dft", "known_error": "On metals of V to Ni other than oxides and halides in our tests, it told rightly whether a magnet has a net moment or is an antiferromagnet in 82 of 96, made strong magnets' net moments 14% too large on average, and gave moments to 13 of 22 that have no magnetic order. Its competing phases and elements may have used any of our builds. Put on one zero, their energies agreed within 0.13 meV per atom in nine of ten, but about one magnetic run in fifty ended in another state."}, "notes": ["The moments are spins alone, and a site's is that within a sphere whose radius is about 0.4 of its atom's shortest bond.", "r²SCAN puts the magnetic metals Cr, Fe and Co too low in energy beside many of their compounds, so one that has been made can seem unstable, most of all where that element is among its competing phases.", "Plain r²SCAN's moments in the antiferromagnetic metals that we tested were about right where the measured ones are large, but 1 to 2 μB too high where those are about 2 μB or less. Plain r²SCAN also gives moments, small or large, to many metals that have no magnetic order."], "caution": "Some of these results are doubtful; see the notes after them.", "values": {"magnetic_order": "antiferromagnetic", "kind_of_order_is_decided_in_this_method": true, "net_moment_μB_per_formula_unit": 0.0, "site_moments_μB": {"Sc": [0.07, -0.07], "Co": [1.67, -1.67]}, "list_of_orders": [{"order": "the ground state's order (spins opposed in half of the Co–Co pairs at 4.62 Å and all at 6.53 Å)", "energy_meV_per_magnetic_atom": -13.9}, {"order": "parallel spins", "energy_meV_per_magnetic_atom": 0}, {"order": "spins opposed in 2/3 of the Co–Co pairs at 4.62 Å and 1/3 at 6.53 Å", "energy_meV_per_magnetic_atom": 73}, {"order": "spins opposed in 2/3 of the Co–Co pairs at 4.62 Å and none at 6.53 Å", "energy_meV_per_magnetic_atom": 109}]}, "structure": {"cell": {"a": 6.533}, "sites": [["Sc", "8c", 0.25, 0.25, 0.25], ["Co", "4a", 0, 0, 0], ["Ga", "4b", 0.5, 0.5, 0.5]], "relaxed_in": "r²SCAN", "starting_structure": "a calculated one from the Alexandria database"}, "ground_state": {"method": "r²SCAN", "program": "dft", "energy_above_hull_meV_per_atom": 20}, "notes_on_the_results": {"notes": ["By their coarse meshes of k-points, the list's energies can be several meV off.", "The crystal lies 20 meV per atom above another structure of this formula, one from Alexandria in space group P4/mmm.", "Spins are opposed in half of the Co–Co pairs at 4.62 Å and in all at 6.53 Å. The spins form alternating (111) layers, 3.8 Å apart.", "This is the lowest state found from five collinear starts. The list's distances and energies, per Co, are from rougher runs with fewer k-points, on the structure relaxed from parallel spins. With the full k-points, and relaxed only where that promised a gain, this state lies 14.4 meV per Co below parallel spins. Relaxing this order promised next to no gain, so its structure is the one to which the parallel start relaxed. The list leaves out the state without moments, which lies at +474."]}}